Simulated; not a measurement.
{"material": "Hg₀.₅Zn₀.₅S/Al₀.₂₅Ga₀.₇₅As on Ge(110)", "family": "junctions between semiconductors of different families", "design": {"substrate": "Ge", "face": "110", "first": "Hg0.5Zn0.5S", "second": "Al0.25Ga0.75As"}, "junction": "Hg₀.₅Zn₀.₅S/Al₀.₂₅Ga₀.₇₅As on Ge(110)", "substrate": "Ge", "face": "110", "method": "VASP. Each layer is strained to the substrate's lattice and relaxed in r²SCAN+rVV10. Its band edges are HSE06's, plus the shift that spin–orbit coupling gives the valence edge in r²SCAN. A superlattice of the two, relaxed in r²SCAN, lines them up. An alloy's conduction edge is the centre of its lowest unfolded valley. Its valence edge comes from the centre of its cell's three top levels, split again by the standard three-band formula, with its parents' calculated splitting under this strain and the cell's own strength of spin–orbit coupling.", "check_against_measurements": {"summary": "Against 14 measured junctions between families, the barrier for holes missed by 0.38 eV on average and by up to 0.75. Ten have germanium or its tin alloy as one side, six of them from one laboratory, and all ten steps came out too large in size. Only two join a III–V to a II–VI, and both came out about 0.2 eV too small. The other two, with silicon and copper chloride, came out 0.6 eV too small, and silicon-rich layers were left out of these rules after that was seen. Ten were measured on (001), where the offset depends on the interface's make-up, and all were calculated on (110). Barriers for electrons missed by 0.34 on average, their changes were no better than predicting none, and the gaps weren't scored.", "properties": {"barrier for holes": {"bar": "missed, with values 0.38 eV off on average against a bar of 0.34, though its error in a change is 0.17 where predicting no change has 0.49", "least_change_taken_as_resolved": "0.65 eV"}}, "failed": {"barrier for electrons": "an error in a change of 0.34 eV, against a bar of 0.17 and 0.33 for predicting no change"}}, "limits": "The atoms are at rest and the interfaces abrupt. Each layer is taken as coherent and uniform, whether or not it could be grown so. This method's gaps are mostly too small, by up to about 0.3 eV in cubic III–V compounds, 0.5 in cubic II–VI ones and 0.9 in ZnO, so it can close a narrow gap that is really open. Real interfaces between families mix and dope each other, which is left out. Against the centre of the top levels in cells of 256 atoms, in r²SCAN without spin–orbit coupling, an alloy's valence edge was mostly within 0.04 eV, but up to 0.12 too low in alloys of very unlike anions, whose highest, partly localised level lay up to 0.18 above it. The small cell also mixes the valleys, so the conduction edge can lie 0.3 eV above the cell's lowest level, and is then uncertain by about 0.1.", "definition": "A barrier is the step in energy that a carrier meets in passing from the first layer into the second, as the mean of the superlattice's two interfaces. For electrons it is the second layer's conduction edge less the first's, and for holes the first layer's valence edge less the second's.", "barriers_eV": {"HSE06": {"electrons": 0.957, "holes": -0.821}, "HSE06 with spin–orbit coupling": {"electrons": 0.957, "holes": -0.906}}, "alignment_as_calculated": "of type II, with electrons in the first layer and holes in the second, whose edges lie 0.67 eV apart", "first_layer": {"material": "Hg0.5Zn0.5S", "cell": "one special quasirandom structure of 32 atoms", "unstrained_a_by_Vegards_law_A": 5.64, "mean_strain_in_plane_percent": 0.18, "strain_along_growth_axis_percent": -0.57, "mean_tensile_stress_in_plane_GPa": 0.3, "mean_bond_lengths_A": {"Hg–S": 2.55, "Zn–S": 2.342}, "band_gap_eV": {"HSE06": 1.593, "HSE06 with spin–orbit coupling": 1.575}, "HSE06_valleys_above_conduction_edge_eV": {"Γ": [0.0], "L": [1.58, 1.61, 1.65, 1.63], "X": [2.54, 2.54, 2.47], "Δ": [2.6, 2.6, 2.47]}, "splitting_of_top_two_valence_bands_from_its_parents_under_this_strain_eV": 0.009, "small_cells_own_highest_level_above_the_valence_edge_eV": 0.051, "structure_before_relaxing": {"cell_A": [[7.99, 0.0, 0.0], [0.0, 11.3, 0.0], [0.0, 0.0, 7.968]], "symbols": ["Hg", "S", "Hg", "S", "Zn", "S", "Hg", "S", "Hg", "S", "Hg", "S", "Hg", "S", "Zn", "S", "Zn", "S", "Hg", "S", "Zn", "S", "Zn", "S", "Hg", "S", "Zn", "S", "Zn", "S", "Zn", "S"], "positions_A": [[0.0, 0.0, 0.996], [0.0, 1.412, 2.988], [1.998, 2.825, 2.988], [1.998, 4.238, 0.996], [0.0, 0.0, 4.98], [0.0, 1.412, 6.972], [1.998, 2.825, 6.972], [1.998, 4.238, 4.98], [0.0, 5.65, 0.996], [0.0, 7.062, 2.988], [1.998, 8.475, 2.988], [1.998, 9.888, 0.996], [0.0, 5.65, 4.98], [0.0, 7.062, 6.972], [1.998, 8.475, 6.972], [1.998, 9.888, 4.98], [3.995, 0.0, 0.996], [3.995, 1.412, 2.988], [5.993, 2.825, 2.988], [5.993, 4.238, 0.996], [3.995, 0.0, 4.98], [3.995, 1.412, 6.972], [5.993, 2.825, 6.972], [5.993, 4.238, 4.98], [3.995, 5.65, 0.996], [3.995, 7.062, 2.988], [5.993, 8.475, 2.988], [5.993, 9.888, 0.996], [3.995, 5.65, 4.98], [3.995, 7.062, 6.972], [5.993, 8.475, 6.972], [5.993, 9.888, 4.98]]}, "structure_after_relaxing": {"cell_A": [[7.99, 0.0, 0.0], [0.0, 11.3, 0.0], [0.0, 0.0, 7.931]], "symbols": ["Hg", "S", "Hg", "S", "Zn", "S", "Hg", "S", "Hg", "S", "Hg", "S", "Hg", "S", "Zn", "S", "Zn", "S", "Hg", "S", "Zn", "S", "Zn", "S", "Hg", "S", "Zn", "S", "Zn", "S", "Zn", "S"], "positions_A": [[-0.066, -0.092, 0.939], [0.0, 1.257, 3.099], [2.069, 2.736, 3.033], [1.998, 4.245, 0.994], [-0.043, -0.073, 4.99], [-0.133, 1.405, 6.793], [2.065, 2.69, 6.909], [2.13, 4.391, 4.974], [-0.061, 5.723, 0.926], [-0.124, 7.23, 2.976], [2.057, 8.548, 3.031], [2.125, 9.891, 0.858], [-0.059, 5.669, 4.999], [0.001, 7.377, 6.922], [2.029, 8.553, 6.891], [1.996, 10.044, 5.1], [4.034, -0.089, 0.948], [4.011, 1.099, 2.971], [5.946, 2.785, 3.031], [5.973, 4.095, 0.861], [4.037, -0.082, 4.993], [4.153, 1.246, 6.938], [5.955, 2.743, 6.908], [5.831, 4.242, 5.114], [4.027, 5.779, 0.928], [4.15, 7.083, 3.111], [5.965, 8.548, 3.025], [5.842, 9.738, 0.991], [4.023, 5.731, 5.004], [3.995, 7.244, 6.786], [5.964, 8.549, 6.891], [5.993, 9.896, 4.959]]}}, "second_layer": {"material": "Al0.25Ga0.75As", "cell": "one special quasirandom structure of 32 atoms", "unstrained_a_by_Vegards_law_A": 5.655, "mean_strain_in_plane_percent": -0.09, "strain_along_growth_axis_percent": 0.05, "mean_tensile_stress_in_plane_GPa": -0.2, "mean_bond_lengths_A": {"Al–As": 2.447, "Ga–As": 2.448}, "band_gap_eV": {"HSE06": 1.729, "HSE06 with spin–orbit coupling": 1.625}, "HSE06_valleys_above_conduction_edge_eV": {"Γ": [0.0], "L": [0.25, 0.25, 0.25, 0.26], "X": [0.33, 0.33, 0.31], "Δ": [0.33, 0.34, 0.33]}, "splitting_of_top_two_valence_bands_from_its_parents_under_this_strain_eV": 0.007, "small_cells_own_highest_level_above_the_valence_edge_eV": -0.001, "structure_before_relaxing": {"cell_A": [[7.99, 0.0, 0.0], [0.0, 11.3, 0.0], [0.0, 0.0, 8.002]], "symbols": ["Al", "As", "Al", "As", "Ga", "As", "Ga", "As", "Ga", "As", "Al", "As", "Ga", "As", "Ga", "As", "Ga", "As", "Al", "As", "Ga", "As", "Ga", "As", "Ga", "As", "Ga", "As", "Ga", "As", "Ga", "As"], "positions_A": [[0.0, 0.0, 1.0], [0.0, 1.412, 3.001], [1.998, 2.825, 3.001], [1.998, 4.238, 1.0], [0.0, 0.0, 5.001], [0.0, 1.412, 7.001], [1.998, 2.825, 7.001], [1.998, 4.238, 5.001], [0.0, 5.65, 1.0], [0.0, 7.062, 3.001], [1.998, 8.475, 3.001], [1.998, 9.888, 1.0], [0.0, 5.65, 5.001], [0.0, 7.062, 7.001], [1.998, 8.475, 7.001], [1.998, 9.888, 5.001], [3.995, 0.0, 1.0], [3.995, 1.412, 3.001], [5.993, 2.825, 3.001], [5.993, 4.238, 1.0], [3.995, 0.0, 5.001], [3.995, 1.412, 7.001], [5.993, 2.825, 7.001], [5.993, 4.238, 5.001], [3.995, 5.65, 1.0], [3.995, 7.062, 3.001], [5.993, 8.475, 3.001], [5.993, 9.888, 1.0], [3.995, 5.65, 5.001], [3.995, 7.062, 7.001], [5.993, 8.475, 7.001], [5.993, 9.888, 5.001]]}, "structure_after_relaxing": {"cell_A": [[7.99, 0.0, 0.0], [0.0, 11.3, 0.0], [0.0, 0.0, 8.001]], "symbols": ["Al", "As", "Al", "As", "Ga", "As", "Ga", "As", "Ga", "As", "Al", "As", "Ga", "As", "Ga", "As", "Ga", "As", "Al", "As", "Ga", "As", "Ga", "As", "Ga", "As", "Ga", "As", "Ga", "As", "Ga", "As"], "positions_A": [[0.001, 0.0, 1.0], [0.0, 1.412, 2.999], [1.997, 2.823, 3.002], [1.998, 4.237, 1.002], [-0.0, 0.001, 5.003], [-0.001, 1.414, 7.003], [1.997, 2.829, 6.999], [1.999, 4.239, 4.999], [-0.002, 5.651, 0.997], [0.002, 7.062, 3.0], [1.999, 8.475, 2.999], [1.996, 9.886, 1.0], [-0.002, 5.651, 5.003], [-0.0, 7.065, 7.001], [1.999, 8.476, 7.001], [1.998, 9.885, 5.0], [3.996, -0.003, 0.999], [3.995, 1.413, 3.0], [5.993, 2.823, 3.002], [5.993, 4.235, 1.001], [3.995, -0.001, 5.002], [3.996, 1.414, 7.001], [5.993, 2.829, 6.999], [5.991, 4.237, 5.0], [3.997, 5.652, 0.997], [3.994, 7.061, 3.002], [5.991, 8.472, 3.0], [5.995, 9.886, 0.999], [3.997, 5.651, 5.004], [3.995, 7.064, 7.0], [5.991, 8.474, 7.001], [5.993, 9.885, 5.002]]}}, "superlattice_before_relaxing": {"cell_A": [[7.99, 0.0, 0.0], [0.0, 11.3, 0.0], [0.0, 0.0, 31.863]], "symbols": ["Hg", "S", "Hg", "S", "Zn", "S", "Hg", "S", "Hg", "S", "Hg", "S", "Hg", "S", "Zn", "S", "Zn", "S", "Hg", "S", "Zn", "S", "Zn", "S", "Hg", "S", "Zn", "S", "Zn", "S", "Zn", "S", "Hg", "S", "Hg", "S", "Zn", "S", "Hg", "S", "Hg", "S", "Hg", "S", "Hg", "S", "Zn", "S", "Zn", "S", "Hg", "S", "Zn", "S", "Zn", "S", "Hg", "S", "Zn", "S", "Zn", "S", "Zn", "S", "Al", "As", "Al", "As", "Ga", "As", "Ga", "As", "Ga", "As", "Al", "As", "Ga", "As", "Ga", "As", "Ga", "As", "Al", "As", "Ga", "As", "Ga", "As", "Ga", "As", "Ga", "As", "Ga", "As", "Ga", "As", "Al", "As", "Al", "As", "Ga", "As", "Ga", "As", "Ga", "As", "Al", "As", "Ga", "As", "Ga", "As", "Ga", "As", "Al", "As", "Ga", "As", "Ga", "As", "Ga", "As", "Ga", "As", "Ga", "As", "Ga", "As"], "positions_A": [[7.924, 11.208, 0.939], [0.0, 1.257, 3.099], [2.069, 2.736, 3.033], [1.998, 4.245, 0.994], [7.947, 11.227, 4.99], [7.858, 1.405, 6.793], [2.065, 2.69, 6.909], [2.13, 4.391, 4.974], [7.93, 5.723, 0.926], [7.866, 7.23, 2.976], [2.057, 8.548, 3.031], [2.125, 9.891, 0.858], [7.931, 5.669, 4.999], [0.001, 7.377, 6.922], [2.029, 8.553, 6.891], [1.996, 10.044, 5.1], [4.034, 11.211, 0.948], [4.011, 1.099, 2.971], [5.946, 2.785, 3.031], [5.973, 4.095, 0.861], [4.037, 11.218, 4.993], [4.153, 1.246, 6.938], [5.955, 2.743, 6.908], [5.831, 4.242, 5.114], [4.027, 5.779, 0.928], [4.15, 7.083, 3.111], [5.965, 8.548, 3.025], [5.842, 9.738, 0.991], [4.023, 5.731, 5.004], [3.995, 7.244, 6.786], [5.964, 8.549, 6.891], [5.993, 9.896, 4.959], [7.924, 11.208, 8.869], [0.0, 1.257, 11.029], [2.069, 2.736, 10.964], [1.998, 4.245, 8.925], [7.947, 11.227, 12.921], [7.858, 1.405, 14.723], [2.065, 2.69, 14.84], [2.13, 4.391, 12.905], [7.93, 5.723, 8.857], [7.866, 7.23, 10.907], [2.057, 8.548, 10.962], [2.125, 9.891, 8.788], [7.931, 5.669, 12.93], [0.001, 7.377, 14.852], [2.029, 8.553, 14.822], [1.996, 10.044, 13.031], [4.034, 11.211, 8.878], [4.011, 1.099, 10.901], [5.946, 2.785, 10.961], [5.973, 4.095, 8.792], [4.037, 11.218, 12.923], [4.153, 1.246, 14.868], [5.955, 2.743, 14.839], [5.831, 4.242, 13.045], [4.027, 5.779, 8.859], [4.15, 7.083, 11.042], [5.965, 8.548, 10.955], [5.842, 9.738, 8.921], [4.023, 5.731, 12.935], [3.995, 7.244, 14.717], [5.964, 8.549, 14.822], [5.993, 9.896, 12.889], [0.001, 0.0, 16.861], [0.0, 1.412, 18.861], [1.997, 2.823, 18.863], [1.998, 4.237, 16.863], [7.99, 0.001, 20.865], [7.989, 1.414, 22.864], [1.997, 2.829, 22.86], [1.999, 4.239, 20.86], [7.989, 5.651, 16.858], [0.002, 7.062, 18.862], [1.999, 8.475, 18.86], [1.996, 9.886, 16.861], [7.989, 5.651, 20.865], [7.99, 7.065, 22.862], [1.999, 8.476, 22.862], [1.998, 9.885, 20.862], [3.996, 11.297, 16.86], [3.995, 1.413, 18.862], [5.993, 2.823, 18.863], [5.993, 4.235, 16.862], [3.995, 11.299, 20.864], [3.996, 1.414, 22.862], [5.993, 2.829, 22.86], [5.991, 4.237, 20.861], [3.997, 5.652, 16.858], [3.994, 7.061, 18.863], [5.991, 8.472, 18.861], [5.995, 9.886, 16.86], [3.997, 5.651, 20.865], [3.995, 7.064, 22.861], [5.991, 8.474, 22.863], [5.993, 9.885, 20.863], [0.001, 0.0, 24.862], [0.0, 1.412, 26.862], [1.997, 2.823, 26.864], [1.998, 4.237, 24.864], [7.99, 0.001, 28.866], [7.989, 1.414, 30.865], [1.997, 2.829, 30.862], [1.999, 4.239, 28.861], [7.989, 5.651, 24.859], [0.002, 7.062, 26.863], [1.999, 8.475, 26.861], [1.996, 9.886, 24.862], [7.989, 5.651, 28.866], [7.99, 7.065, 30.863], [1.999, 8.476, 30.863], [1.998, 9.885, 28.863], [3.996, 11.297, 24.861], [3.995, 1.413, 26.863], [5.993, 2.823, 26.864], [5.993, 4.235, 24.863], [3.995, 11.299, 28.865], [3.996, 1.414, 30.863], [5.993, 2.829, 30.862], [5.991, 4.237, 28.862], [3.997, 5.652, 24.859], [3.994, 7.061, 26.864], [5.991, 8.472, 26.862], [5.995, 9.886, 24.861], [3.997, 5.651, 28.866], [3.995, 7.064, 30.862], [5.991, 8.474, 30.864], [5.993, 9.885, 28.864]]}, "superlattice_after_relaxing": {"cell_A": [[7.99, 0.0, 0.0], [0.0, 11.3, 0.0], [0.0, 0.0, 31.863]], "symbols": ["Hg", "S", "Hg", "S", "Zn", "S", "Hg", "S", "Hg", "S", "Hg", "S", "Hg", "S", "Zn", "S", "Zn", "S", "Hg", "S", "Zn", "S", "Zn", "S", "Hg", "S", "Zn", "S", "Zn", "S", "Zn", "S", "Hg", "S", "Hg", "S", "Zn", "S", "Hg", "S", "Hg", "S", "Hg", "S", "Hg", "S", "Zn", "S", "Zn", "S", "Hg", "S", "Zn", "S", "Zn", "S", "Hg", "S", "Zn", "S", "Zn", "S", "Zn", "S", "Al", "As", "Al", "As", "Ga", "As", "Ga", "As", "Ga", "As", "Al", "As", "Ga", "As", "Ga", "As", "Ga", "As", "Al", "As", "Ga", "As", "Ga", "As", "Ga", "As", "Ga", "As", "Ga", "As", "Ga", "As", "Al", "As", "Al", "As", "Ga", "As", "Ga", "As", "Ga", "As", "Al", "As", "Ga", "As", "Ga", "As", "Ga", "As", "Al", "As", "Ga", "As", "Ga", "As", "Ga", "As", "Ga", "As", "Ga", "As", "Ga", "As"], "positions_A": [[7.924, 11.333, 0.827], [0.004, 1.08, 3.174], [2.061, 2.558, 3.019], [2.001, 4.074, 0.961], [7.946, 11.053, 5.058], [7.855, 1.238, 6.857], [2.056, 2.547, 6.906], [2.132, 4.225, 4.956], [7.967, 5.696, 0.801], [7.856, 7.053, 2.993], [2.035, 8.361, 3.052], [2.097, 9.809, 0.898], [7.935, 5.51, 5.023], [0.001, 7.2, 6.963], [2.029, 8.385, 6.923], [1.995, 9.865, 5.129], [4.019, 11.162, 0.952], [4.009, 0.936, 3.037], [5.96, 2.591, 3.076], [5.986, 4.036, 0.968], [4.032, 11.045, 5.044], [4.144, 1.09, 6.974], [5.952, 2.585, 6.94], [5.831, 4.082, 5.145], [4.006, 5.746, 0.872], [4.144, 6.931, 3.153], [5.966, 8.385, 3.048], [5.88, 9.696, 1.039], [4.024, 5.574, 5.039], [3.992, 7.064, 6.845], [5.961, 8.372, 6.921], [5.991, 9.725, 4.995], [7.927, 11.059, 8.948], [0.004, 1.088, 11.126], [2.077, 2.561, 10.984], [1.987, 4.073, 8.948], [7.956, 11.055, 13.015], [7.874, 1.28, 14.842], [2.043, 2.811, 15.066], [2.141, 4.241, 12.891], [7.928, 5.569, 8.914], [7.86, 7.077, 10.968], [2.049, 8.394, 10.988], [2.121, 9.728, 8.819], [7.952, 5.513, 12.985], [-0.002, 7.155, 14.989], [2.025, 8.445, 14.96], [1.999, 9.851, 13.089], [4.031, 11.044, 8.905], [4.011, 0.923, 10.93], [5.946, 2.61, 10.97], [5.968, 3.939, 8.825], [4.028, 11.058, 12.956], [4.109, 1.232, 14.82], [5.957, 2.716, 14.923], [5.845, 4.095, 13.037], [4.01, 5.615, 8.938], [4.15, 6.941, 11.115], [5.963, 8.402, 10.974], [5.846, 9.579, 8.945], [4.027, 5.578, 13.001], [3.998, 7.054, 14.868], [5.966, 8.447, 14.895], [5.992, 9.73, 12.921], [-0.024, 0.075, 16.792], [-0.006, 1.547, 18.768], [1.993, 2.956, 18.873], [1.99, 4.469, 16.97], [7.993, 0.154, 20.793], [7.99, 1.556, 22.804], [1.998, 2.969, 22.863], [2.0, 4.367, 20.867], [7.934, 5.787, 16.883], [-0.007, 7.219, 18.857], [1.997, 8.633, 18.829], [1.986, 9.988, 16.82], [7.99, 5.783, 20.835], [7.991, 7.214, 22.817], [2.0, 8.627, 22.827], [1.999, 10.035, 20.831], [4.015, 11.326, 16.847], [4.0, 1.557, 18.782], [5.996, 2.977, 18.824], [5.995, 4.308, 16.781], [3.993, 11.455, 20.808], [3.996, 1.556, 22.824], [5.992, 2.969, 22.831], [5.991, 4.373, 20.833], [4.046, 5.77, 16.849], [4.001, 7.218, 18.823], [5.992, 8.632, 18.855], [6.0, 9.936, 16.81], [3.995, 5.787, 20.814], [3.996, 7.212, 22.802], [5.991, 8.625, 22.835], [5.992, 10.046, 20.845], [-0.0, 0.145, 24.797], [0.001, 1.573, 26.778], [2.0, 2.976, 26.852], [1.999, 4.389, 24.853], [7.991, 0.154, 28.764], [7.994, 1.59, 30.716], [2.057, 2.891, 30.844], [2.008, 4.37, 28.873], [7.987, 5.797, 24.803], [0.004, 7.2, 26.802], [2.0, 8.618, 26.824], [1.996, 10.033, 24.83], [7.992, 5.789, 28.797], [8.0, 7.283, 30.714], [2.023, 8.633, 30.778], [2.007, 10.062, 28.804], [3.999, 11.441, 24.824], [3.998, 1.572, 26.822], [5.994, 2.979, 26.842], [5.993, 4.382, 24.832], [3.997, 11.482, 28.835], [4.006, 1.43, 30.925], [5.945, 2.887, 30.827], [5.987, 4.375, 28.866], [4.0, 5.798, 24.793], [3.995, 7.208, 26.789], [5.995, 8.614, 26.853], [5.997, 10.028, 24.845], [3.997, 5.786, 28.765], [3.997, 7.237, 30.706], [5.979, 8.615, 30.825], [5.988, 10.06, 28.846]]}, "run_times": ["r²SCAN+rVV10 relaxation of a strained layer in VASP, 2 runs (32 atoms): 676 to 2,637 s each on 16 vCPUs (AMD EPYC).", "r²SCAN and HSE06 levels of a strained layer in VASP, 2 runs (32 atoms): 1,942 to 2,062 s each on 16 vCPUs (AMD EPYC).", "r²SCAN levels of a strained layer, without and with spin–orbit coupling, in VASP, 2 runs (32 atoms): 437 to 833 s each on 16 vCPUs (AMD EPYC).", "r²SCAN relaxation of the superlattice in VASP (128 atoms): 4,128 s on 60 vCPUs (AMD EPYC)."]}